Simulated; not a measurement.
{"formula": "FeSn2V3(PO4)6", "space_group": "P1", "property": "refractive index and optical absorption", "method": {"name": "r²SCAN+U by independent particles, moved to HSE06's gap, without excitons, local fields, phonons or spin–orbit coupling", "program": "dft", "known_error": "We have no test on magnets, and in our tests on 54 other crystals with direct gaps over 1.2 eV, it missed the refractive index measured below the gap by 3% on average."}, "notes": ["HSE06 can hold up moments and open a false gap in a compound that is really a metal, as many with one d electron or a mixed valence are.", "The onsets share the error of HSE06's gap. In our tests on 44 magnetic insulators of 3d metals, HSE06 missed the measured gap, mostly an edge of absorption, by 0.7 eV on average, and was usually too wide.", "The remaining notes are on the crystal's structure and ground state.", "In our tests on oxides, the gap in r²SCAN with a U missed measured ones by 0.5 eV on average, and was about as often too wide as too narrow.", "r²SCAN+U can choose the wrong magnetic order, or give one to a crystal that really has none.", "With a U, an order of the d orbitals can distort a crystal far more than it really does."], "caution": "Some of these results are doubtful; see the notes after them.", "structure": {"cell": {"a": 8.33, "b": 8.334, "c": 9.069, "alpha": 90.2, "beta": 117.15, "gamma": 119.87}, "sites": [["Fe", "1a", 0, 0, 0], ["Sn", "1a", 0.2653, 0.1308, 0.4091], ["Sn", "1a", 0.3366, 0.6699, 0.0248], ["V", "1a", 0.0205, 0.5119, 0.5404], ["V", "1a", 0.6141, 0.3041, 0.9201], ["V", "1a", 0.6256, 0.8187, 0.4313], ["P", "1a", 0.0986, 0.4122, 0.2281], ["P", "1a", 0.1069, 0.2003, 0.725], ["P", "1a", 0.528, 0.906, 0.729], ["P", "1a", 0.533, 0.1259, 0.2285], ["P", "1a", 0.811, 0.6877, 0.2231], ["P", "1a", 0.8127, 0.6199, 0.726], ["O", "1a", 0.0591, 0.1803, 0.8715], ["O", "1a", 0.0688, 0.2121, 0.2037], ["O", "1a", 0.1037, 0.4581, 0.3939], ["O", "1a", 0.1455, 0.3939, 0.6937], ["O", "1a", 0.2998, 0.7547, 0.6882], ["O", "1a", 0.3103, 0.2029, 0.779], ["O", "1a", 0.3211, 0.5682, 0.2525], ["O", "1a", 0.3345, 0.1282, 0.2005], ["O", "1a", 0.4835, 0.9217, 0.2423], ["O", "1a", 0.541, 0.9059, 0.568], ["O", "1a", 0.5573, 0.1484, 0.0734], ["O", "1a", 0.5786, 0.1089, 0.7939], ["O", "1a", 0.6619, 0.4582, 0.7693], ["O", "1a", 0.6619, 0.5105, 0.0639], ["O", "1a", 0.665, 0.7453, 0.2329], ["O", "1a", 0.6732, 0.652, 0.5667], ["O", "1a", 0.6908, 0.88, 0.8792], ["O", "1a", 0.7305, 0.2734, 0.4004], ["O", "1a", 0.922, 0.0349, 0.5541], ["O", "1a", 0.9288, 0.4168, 0.0673], ["O", "1a", 0.9298, 0.6578, 0.3933], ["O", "1a", 0.9313, 0.5513, 0.6797], ["O", "1a", 0.9851, 0.8598, 0.1987], ["O", "1a", 0.9942, 0.8028, 0.8824]], "relaxed_in": "r²SCAN+U (U = 2.5 eV on Fe and 1 eV on V)", "starting_structure": "a calculated one from the Materials Project"}, "values": {"refractive_index_at_long_wavelengths": 1.92, "electronic_permittivity": 3.68, "refractive_index_at_589_nm": 2.32, "refractive_index_at_589_nm_by_polarisation": {"at 49° from b": 2.14, "at 35° from c": 2.17, "at 10° from a": 2.62}, "birefringence_at_long_wavelengths": 0.09, "birefringence_at_589_nm": 0.488, "abbe_number": null, "onset_of_direct_absorption_at_1_per_μm_eV": 2.13, "onset_above_band_gap_eV": 0.03, "onset_of_direct_absorption_at_10_per_μm_eV": 2.16, "direct_absorption_at_589_nm_per_μm": 0, "efficiency_of_an_ideal_solar_cell_0.5_μm_thick_by_direct_absorption_percent": 15.2}, "ground_state": {"method": "r²SCAN+U", "program": "dft", "energy_above_hull_meV_per_atom": 58, "magnetic_order": "antiferromagnetic"}, "notes_on_the_results": {"notes": ["Every transition is moved up by 1.31 eV, which makes the least direct gap 2.13 eV, as in HSE06. The band gap in HSE06 is 2.11 eV, and without phonons nothing is absorbed between the two.", "The transition across r²SCAN+U's least direct gap is weak: its Kane energy 2|p|²/m is 0.02 eV, as a mean over polarisations. No transition at that point up to 3.0 eV higher has a mean Kane energy of 1 eV. But absorption is strong just above that gap, so the transition across the least direct gap doesn't describe the edge.", "The polarisations' onsets lie close together: their spread, from where one reaches 1 per μm to where all do, is 0.02 eV.", "Up to 9 eV, the mean ε₂, smoothed by 0.1 eV, has peaks of 0.72 at 2.7 eV, 2.3 at 4.5 eV, 2.2 at 5.3 eV and 3.5 at 6.8 eV.", "The mean index doesn't rise from 656 nm to 486, where it is 2.04 and 2.03, so it has no Abbe number.", "Sunlight (AM1.5G) offers 12.3 mA/cm² above the band gap of 2.11 eV, of which a film 500 nm thick on a mirror, with no reflection at its front, absorbs 9.2. With only the radiative loss of a perfect absorber with that gap, a film's efficiency would be 15.2%. That is as uncertain as the absorption near the edge.", "The shift exceeds the gap that it corrects, so the strength of the absorption near the edge is uncertain. Where that absorption is strong, the index is uncertain too, even at long wavelengths. In a magnet one shift for all transitions is crude, and those within an ion's own shell, which colour many such crystals, are missing.", "The remaining notes are on the crystal's structure and ground state.", "The crystal's relaxation began in space group R3 with 36 atoms in the primitive cell, and didn't keep that symmetry."]}, "run_times": {"this_property": ["HSE06 single point with band energies (72 atoms, 4 k-points, bands at 5 k-points, spin-polarised): 3.2 min on 32 vCPUs (AMD EPYC).", "r²SCAN+U single point with independent-particle optics (72 atoms, 40 k-points, 20-point k-mesh for the optics, 500 bands, k·p interpolation between the k-points, spin-polarised): 6.9 min on 16 vCPUs (AMD EPYC).", "r²SCAN+U single point with independent-particle optics (72 atoms, 40 k-points, 1 k-point for the optics, 130 empty bands, spin-polarised): 18 min on 16 vCPUs (AMD EPYC).", "Together these used 8.3 vCPU-hours."]}}